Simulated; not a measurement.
{"title": "The binding of C–F pairs in Rh", "host": {"structure": "face-centred cubic", "space_group": "Fm-3m (225)", "sites_in_the_supercell": 108, "its_shortest_side_Å": 11.4}, "method": "Plane-wave PAW DFT in VASP 6.6.1, at 0 K and with no zero-point energy, in one periodic supercell of the ideal crystal. The learned potential PET-MAD proposed starts, and r²SCAN relaxed them. PBEsol and RPBE are single points on those structures, scaled to each one's own volume, and might themselves prefer others. All three share r²SCAN's corrections for a denser k-mesh and for elastic images. Relaxations were at a fixed lattice, at 420 eV on a 2×2×2 shifted mesh. The pairs' began shaken, and any symmetry that they nearly ended with was then made exact. The guests' values are from final single points at 500 eV, on a 4×4×4 shifted mesh, with Gaussian smearing of 0.2 eV extrapolated to none. The denser mesh is 6×6×6 shifted, with r²SCAN's density held, so VASP warns of its stress and forces, which aren't used. The potential relaxed 40 placings of the pair, and r²SCAN 4 of those: the nearest few, and the potential's lowest. So a lower form, or a bound one further apart, can have been missed. Of the forms that the potential's lowest led to, 1 lay over 0.12 eV above r²SCAN's lowest at the relaxations' settings, and went no further. Sites are compared without the correction for images, with a replaced atom going to the bulk. No run with a guest had spin.", "definitions": "A binding energy is the total energy of the two lone guests' cells, less that of the pair's cell and the perfect one, so it's positive where they attract. It's corrected for each cell's elastic energy with its periodic images, by point dipoles in an anisotropic continuum, from r²SCAN's stresses and stiffness in all three methods. Each guest is on the site that r²SCAN found lowest for it alone, of those listed as tried, and may shift in a pair. Only the lowest place of each sort is given, and another, such as a second kind of void, can lie within 0.03 eV. The host lacks only the atoms that the guests replace. No further vacancy, antisite or third guest takes part, and nothing precipitates, though any of those may lie far lower. Spins are collinear, with no spin–orbit coupling. A relaxation volume is that by which the free crystal would swell, and a moment is that in the atom's own sphere. A guest's neighbours are the host's atoms up to 0.35 Å beyond its nearest. A lone guest's offset of under 0.1 Å from its site may only be left from a shaken start.", "lab_check": "Pairs of a substitutional and an interstitial guest missed our mark against measurements. For O with Ti, V and Ta in Nb, r²SCAN binds too weakly by 0.19, 0.14 and 0.24 eV (27, 25 and 80%), so its mean error is 37% of their mean binding, where the mark was 30%. The signs and the order are right. Those measurements (Lauf and Altstetter, Acta Metall. 27, 1979) rest on a model of trapping in alloys of a few per cent. No other host, and no interstitial but O, was checked.", "known_errors": "The cell's size is probably the largest error. Going from 108 to 256 atoms moved r²SCAN's binding energy of the closest pair by 0.004 eV (2%) for Al–Al in Cu and 0.005 (10%) for Cu–Cu in Al, but by 0.08 (48%) for Ti–O in Al, whose greatest fell by 0.06 (60%). So one of under about 0.1 eV may be the cell's, even where the methods agree. Relaxing at the coarser settings can leave 0.02 eV, which is 20% of a weak binding of 0.1 eV. In five cases, denser meshes moved r²SCAN's by up to 0.024 eV (at most 14% of a case's largest), and the other two methods', with the shared correction, by up to 0.04 (at most 42%). In two, a higher cutoff with harder datasets moved them by up to 0.008 eV (5%). Those tests moved a lone guest's relaxation volume by up to 1.3 Å³ (20%). A harder search with the same potential, from another seed, found no lower pair in 6 of 6 cases. All these tests were in Al or Cu, but for one of the self-consistent mesh in Mo. Halving the smearing moves a binding energy by 0.005 eV on average (5% of a weak one), and by up to 0.025. No second code has repeated these values.", "host's_volume_per_atom_Å³": {"r²SCAN": 13.77, "PBEsol": 13.5, "RPBE": 14.31}, "lone_guests_in_r²SCAN": {"C": {"site": "between the sites", "other_sites_tried_eV_above_it": {"off-centre in a vacancy of Rh": 1.31}, "neighbours_Å": "6 Rh at 2.00", "Bader_charge": -0.56, "relaxation_volume_Å³": 8.2, "principal_elastic_dipoles_eV": [14.5, 14.5, 14.5]}, "F": {"site": "off-centre in a vacancy of Rh", "other_sites_tried_eV_above_it": {"between the sites": 1.48}, "neighbours_Å": "1 Rh at 2.31, 2 Rh at 2.35", "off_its_site_Å": 0.52, "Bader_charge": -0.68, "relaxation_volume_Å³": -1.0, "principal_elastic_dipoles_eV": [-3.1, -1.0, -0.9]}}, "pairs": [{"distance_Å": 2.52, "binding_energy_eV": {"r²SCAN": 0.438, "PBEsol": 0.425, "RPBE": 0.357}, "of_which_the_corrections_eV": {"for_images": -0.007, "to_the_densest_mesh": 0.011}, "r²SCAN": {"shared_neighbours": 0, "change_in_relaxation_volume_Å³": -0.8, "host's_largest_move_Å": 0.09, "C": {"neighbours_Å": "4 Rh at 1.97, 1 Rh at 1.98", "Bader_charge": -0.46}, "F": {"neighbours_Å": "2 Rh at 2.27, 2 Rh at 2.45", "off_its_site_Å": 0.62, "Bader_charge": -0.68}}}, {"distance_Å": 3.75, "binding_energy_eV": {"r²SCAN": 0.279, "PBEsol": 0.287, "RPBE": 0.257}, "of_which_the_corrections_eV": {"for_images": -0.005, "to_the_densest_mesh": 0.009}, "r²SCAN": {"shared_neighbours": 0, "change_in_relaxation_volume_Å³": -0.3, "host's_largest_move_Å": 0.12, "C": {"neighbours_Å": "3 Rh at 1.98, 3 Rh at 2.02", "Bader_charge": -0.57}, "F": {"neighbours_Å": "3 Rh at 2.33", "off_its_site_Å": 0.51, "Bader_charge": -0.69}}}, {"distance_Å": 4.62, "binding_energy_eV": {"r²SCAN": 0.053, "PBEsol": 0.056, "RPBE": 0.036}, "of_which_the_corrections_eV": {"for_images": -0.006, "to_the_densest_mesh": 0.006}, "r²SCAN": {"shared_neighbours": 0, "change_in_relaxation_volume_Å³": -0.5, "host's_largest_move_Å": 0.17, "C": {"neighbours_Å": "4 Rh at 2.00, 1 Rh at 2.01, 1 Rh at 2.04", "Bader_charge": -0.55}, "F": {"neighbours_Å": "1 Rh at 2.31, 1 Rh at 2.34, 1 Rh at 2.39", "off_its_site_Å": 0.5, "Bader_charge": -0.69}}}], "greatest_binding_energy_of_these_eV": {"r²SCAN": 0.438, "PBEsol": 0.425, "RPBE": 0.357}, "the_methods'_agreement": {"the_closest_form": "attracts in r²SCAN, PBEsol and RPBE", "each_method's_lowest_form": "attracts in r²SCAN, PBEsol and RPBE", "methods_that_prefer_another_form_than_r²SCAN's_by_over_0.02_eV": "none"}, "pairing_constant": {"about": "The number of pairs over the product of the lone guests' numbers, all three counted per host atom, in a dilute solution at equilibrium. It's summed over the listed forms that bind, each by its number of orientations, and has no vibrational or magnetic entropy, so it's good only to an order of magnitude at best. It's less sure where a lone guest rattles on its site, as F does in Cu, whose 24 orientations could as well count as one. The guests may not move fast enough to reach it.", "log10_at_100_°C": {"r²SCAN": 6.4, "PBEsol": 6.2, "RPBE": 5.3}, "log10_at_400_°C": {"r²SCAN": 3.8, "PBEsol": 3.7, "RPBE": 3.2}}, "atoms_near_r²SCAN's_lowest_pair_Å": "C 0.00 0.00 0.00; F -2.51 0.11 -0.11; Rh -0.03 -1.97 0.00; Rh -0.03 0.00 1.97; Rh -0.03 0.00 -1.97; Rh -0.03 1.97 0.00; Rh 1.98 0.00 0.00; Rh -3.85 -0.01 -1.94; Rh -3.85 1.94 0.01; Rh -3.84 -1.94 0.01; Rh -3.84 -0.01 1.94; Rh -1.92 1.94 -1.94; Rh -1.93 -1.94 -1.93; Rh -1.93 1.93 1.94; Rh -1.93 -1.93 1.93; Rh -5.72 -0.01 0.01; Rh 1.92 1.93 -1.93; Rh 1.92 -1.93 -1.93; Rh 1.92 1.93 1.93; Rh 1.92 -1.93 1.93", "doubts": ["Some of these results are doubtful; see the notes after them."], "notes_on_the_results": {"doubts": ["Alone, F is in effect an interstitial bound to a vacancy, so part of a binding may be to the vacancy."]}, "run_times": ["a reference's energy against its size, by r²SCAN in VASP (1 atoms): 79 s on 32 vCPUs (AMD EPYC).", "a reference's energy against its size, by PBEsol in VASP (1 atoms): 105 s on 32 vCPUs (AMD EPYC).", "a reference's energy against its size, by RPBE in VASP (1 atoms): 43 s on 32 vCPUs (AMD EPYC).", "a relaxation by r²SCAN at the quick settings, in VASP, 14 runs (108 to 109 atoms): 1,508 to 5,239 s each on 32 vCPUs (AMD EPYC, Intel Xeon).", "the strained host, for its stiffness, by r²SCAN in VASP, 6 runs (1 atoms): 308 to 544 s each on 32 vCPUs (AMD EPYC, Intel Xeon).", "tests of the perfect cell for a distortion and a moment, by r²SCAN in VASP (108 atoms): 8,045 s on 32 vCPUs (AMD EPYC).", "a single point by r²SCAN at the final settings, and on a denser mesh with its density held, in VASP, 10 runs (108 to 109 atoms): 2,944 to 35,253 s each on 32 vCPUs (AMD EPYC, Intel Xeon).", "a search with the learned potential PET-MAD, 9 runs: 38 to 163 s each on 8 vCPUs (AMD EPYC, Intel Xeon).", "a single point by PBEsol at the final settings, in VASP, 6 runs (108 to 109 atoms): 488 to 4,654 s each on 32 vCPUs (AMD EPYC, Intel Xeon).", "a single point by RPBE at the final settings, in VASP, 6 runs (108 to 109 atoms): 757 to 7,326 s each on 32 vCPUs (AMD EPYC)."]}